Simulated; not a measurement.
{"formula": "Ba2BiAlTe5", "space_group": "Cmc2_1", "property": "electronic permittivity and Born charges", "method": {"name": "HSE06 perturbation theory, with the ions held, on the structure from r²SCAN+rVV10", "program": "dft", "known_error": "In our tests of HSE06 on 19 crystals without moments, the electronic permittivity was typically 2% from the measured one, and at worst 35% too low."}, "notes": ["The structure's stability wasn't tested in HSE06.", "The values leave out spin–orbit coupling.", "The remaining notes are on the crystal's structure and ground state.", "Without spin–orbit coupling, the gap in r²SCAN+rVV10 of a compound of Pb, Bi or Po can be far wider than the real one, as it is in PbTe and Bi₂Te₃.", "With spin–orbit coupling a gap in r²SCAN+rVV10 is usually too narrow, so it needn't be nearer the real one than the gap without."], "caution": "Some of these results are doubtful; see the notes after them.", "values": {"electronic_permittivity": null, "refractive_index": null, "principal_refractive_indices": null, "birefringence": null, "reflectance_below_the_gap": null, "electronic_polarisability_Å3_per_formula_unit": null, "electronic_permittivity_tensor": null, "born_charges_e": null}, "structure": {"cell": {"a": 4.511, "b": 20.167, "c": 14.237}, "sites": [["Ba", "4a", 0, 0.116, 0], ["Ba", "4a", 0, 0.126, 0.3605], ["Bi", "4a", 0, 0.2055, 0.6579], ["Al", "4a", 0, 0.4414, 0.264], ["Te", "4a", 0, 0.0365, 0.6617], ["Te", "4a", 0, 0.2898, 0.0111], ["Te", "4a", 0, 0.3149, 0.3172], ["Te", "4a", 0, 0.3519, 0.679], ["Te", "4a", 0, 0.5042, 0.422]], "relaxed_in": "r²SCAN+rVV10", "starting_structure": "a calculated one from the Alexandria database"}, "ground_state": {"method": "r²SCAN+rVV10", "program": "dft", "energy_above_hull_meV_per_atom": 0, "magnetic_order": "none"}, "notes_on_the_results": {"notes": ["The numbers that follow are only as calculated, and are too unsure to count as results. The response to a field didn't converge with the k-points of our usual mesh, and a run on a finer one gave no result.", "Electronic permittivity ε∞, with the ions held: 9.00 along a, 7.64 along b and 7.36 along c, with a mean of 8.00. Well below the gap and above the vibrations, the mean gives a refractive index of 2.829, and the birefringence is 0.287.", "Born charges in e, as means over directions, with their range over an element's sites: Ba +2.84 to +2.90, Bi +4.81, Al +2.33, Te −3.09 to −2.15."]}, "run_times": {"this_property": ["HSE06 single point (18 atoms, 10 k-points): 5.1 min on 16 vCPUs (AMD EPYC).", "HSE06 DFPT permittivity and Born charges with their ground state (18 atoms, 10 k-points): 25 min on 16 vCPUs (AMD EPYC).", "r²SCAN DFPT permittivity and Born charges with their ground state, 2 runs (18 atoms): 3.6 min (10 k-points) and 10 min (24 k-points, 320-point k-mesh for the field's response in a reduced basis) on 16 vCPUs (AMD EPYC).", "HSE06 DFPT permittivity and Born charges with their ground state, unfinished (18 atoms, 40 k-points): 5.2 h on 16 vCPUs (AMD EPYC).", "Together these used 94 vCPU-hours."]}}